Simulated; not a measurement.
{"formula": "(O2)Bi2F6", "space_group": "Cmce", "property": "Bader charges", "method": {"name": "r²SCAN+rVV10, with Bader's analysis of the density", "program": "our DFT code", "known_error": "In our tests on over 100 crystals, our DFT code's and VASP's mean charges of an element differed by 0.01 e in the median, and by about 0.3 e at most, in perchlorates, where our DFT code's match a calculation with all the electrons."}, "notes": ["A Bader charge is not an oxidation state: in a salt it's usually smaller, and in an alloy it also counts how the atoms share the space.", "Our own script averages the atoms' charges, and gives any maximum of the density on a bond between two like atoms of a non-metal or metalloid to those atoms.", "The values leave out spin–orbit coupling.", "The remaining notes are on the crystal's structure and ground state.", "Where the moments lie on non-metals, the gap in r²SCAN+rVV10 can be far narrower than a hybrid functional's.", "r²SCAN+rVV10 can choose the wrong magnetic order, or give one to a crystal that really has none."], "values": {"mean_charges_e": {"Bi": 2.25, "O": -0.01, "F": -0.75}, "mean_basin_volumes_Å3": {"Bi": 17.9, "O": 12.4, "F": 14.6}}, "structure": {"cell": {"a": 8.729, "b": 9.365, "c": 7.394}, "sites": [["Bi", "8e", 0.25, 0.1912, 0.25], ["O", "8f", 0, 0.0178, 0.0779], ["F", "8f", 0, 0.2375, 0.303], ["F", "16g", 0.2169, 0.1311, 0.5764]], "relaxed_in": "r²SCAN+rVV10", "starting_structure": "a calculated one from the Alexandria database"}, "ground_state": {"method": "r²SCAN+rVV10", "program": "our DFT code", "energy_above_hull_meV_per_atom": 107, "magnetic_order": "antiferromagnetic"}, "notes_on_the_results": {"notes": ["The remaining notes are on the crystal's structure and ground state.", "The crystal's relaxation began in space group P2_1/c with 20 atoms in the primitive cell, and ended within 0.03 Å of the higher symmetry of space group Cmce."]}, "run_times": {"this_property": ["Our DFT code, r²SCAN+rVV10 single point with Bader charges (20 atoms, 150 k-points, spin-polarised): 49 s on 16 vCPUs (AMD EPYC)."]}}